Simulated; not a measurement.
{"formula": "C5H6N6", "space_group": "P2/c", "property": "orbital make-up of the electronic states", "method": {"name": "r²SCAN+rVV10, with Löwdin's projections of the states", "program": "our DFT code", "known_error": "In our tests on 61 crystals, our DFT code and VASP agreed within 0.05 eV on a centre and 1 point on a share nine times in ten, but another choice of orbitals often changes a share by 10 to 60% of itself, and typically moves a centre by 0.1 eV, or by 0.3 for an early metal's d and 0.7 for a metal's p."}, "notes": ["Our DFT code projects the states on free atoms' orbitals, made orthogonal by Löwdin's method, and our own script averages over energy, so counts and shares are approximate.", "A shell's centre is the mean energy of the middle 80% of its filled states, over all its element's atoms, and its marks are the means around their 10% and 90% points. Its count includes its share of the bonds, so a formally empty shell has one too.", "What a shell has below the lowest energy that is counted, as in the 2s bands of N, O and F, is left out, so its count can be short.", "Energies are from the valence-band top, and states are counted down to −12 eV. A shell may have gaps between its marks, so its centre is a mean and needn't be a level. Weight in a distant band can pull a mark far out, and the centre too.", "The shares of the highest filled and the lowest empty state are means over any states that are degenerate with them. Those within 0.3 eV can differ, since a flatter band nearby can outweigh that state.", "The rest of the states lies in shells that aren't named, such as most elements' outer s, or in no orbital, as between the atoms.", "The remaining notes are on the crystal's structure and ground state.", "In a crystal of molecules, the gap in r²SCAN+rVV10 was typically 35 to 45% narrower than by G₀W₀ in our tests."], "values": {"filled_shells": {"C 2p": {"electrons_per_atom": 2.6, "centre_eV": -4.79, "lower_mark_eV": -9.2, "upper_mark_eV": -0.4}, "H 1s": {"electrons_per_atom": 0.7, "centre_eV": -5.65, "lower_mark_eV": -9.3, "upper_mark_eV": -3.3}, "N 2p": {"electrons_per_atom": 3.4, "centre_eV": -3.41, "lower_mark_eV": -9.3, "upper_mark_eV": -0.3}}, "shares_within_0.3_eV_of_the_valence_band_top_percent": {"N 2p": 61, "C 2p": 32, "the rest": 6}, "shares_within_0.3_eV_of_the_conduction_band_bottom_percent": {"C 2p": 47, "N 2p": 43, "H 1s": 3, "the rest": 7}, "shares_of_the_highest_filled_state_percent": {"N 2p": 58, "C 2p": 38, "the rest": 4}, "shares_of_the_lowest_empty_state_percent": {"C 2p": 46, "N 2p": 42, "H 1s": 6, "the rest": 6}}, "structure": {"cell": {"a": 12.353, "b": 4.066, "c": 16.006, "beta": 127.56}, "sites": [["C", "2e", 0, 0.0489, 0.25], ["C", "2f", 0.5, 0.7072, 0.25], ["C", "4g", 0.125, 0.4385, 0.653], ["C", "4g", 0.2107, 0.3464, 0.3005], ["C", "4g", 0.2826, 0.2184, 0.0358], ["C", "4g", 0.4645, 0.032, 0.5926], ["H", "4g", 0.0693, 0.1031, 0.8192], ["H", "4g", 0.115, 0.2937, 0.5921], ["H", "4g", 0.1935, 0.3745, 0.9883], ["H", "4g", 0.2769, 0.2648, 0.3815], ["H", "4g", 0.4251, 0.4408, 0.7482], ["H", "4g", 0.4462, 0.1382, 0.8946], ["N", "4g", 0.0229, 0.386, 0.1357], ["N", "4g", 0.0802, 0.2475, 0.2315], ["N", "4g", 0.2423, 0.454, 0.7534], ["N", "4g", 0.3124, 0.0663, 0.1204], ["N", "4g", 0.3728, 0.1651, 0.0148], ["N", "4g", 0.4297, 0.0929, 0.656]], "relaxed_in": "r²SCAN+rVV10", "starting_structure": "a measured one from the Crystallography Open Database"}, "ground_state": {"method": "r²SCAN+rVV10", "program": "our DFT code", "energy_above_hull_meV_per_atom": 254, "magnetic_order": "none"}, "notes_on_the_results": {"notes": ["The remaining notes are on the crystal's structure and ground state.", "Its volume ends 5% smaller than in the measured structure from which it began. The calculation leaves out thermal and zero-point expansion."]}, "run_times": {"this_property": ["Our DFT code, r²SCAN+rVV10 single point with density of states (68 atoms, 54 k-points, 350-point k-mesh for the density of states): 2.9 min on 16 vCPUs (Intel Xeon)."]}}